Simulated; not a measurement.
{"formula": "CdZnGe2As4", "space_group": "I-4", "property": "band gap", "method": {"name": "HSE06, without phonons or spin–orbit coupling, but for the values that name the coupling", "program": "dft"}, "notes": ["The change that spin–orbit coupling makes to the gap is from HSE06 made self-consistent with it.", "In our tests on 16 gaps under 4 eV, HSE06 with the coupling was 0.2 eV narrower than measured on average, and it can be 1 eV narrower in an ionic crystal."], "structure": {"cell": {"a": 5.818, "c": 11.288}, "sites": [["Cd", "2a", 0, 0, 0], ["Zn", "2c", 0, 0.5, 0.25], ["Ge", "2b", 0, 0, 0.5], ["Ge", "2d", 0, 0.5, 0.75], ["As", "8g", 0.2352, 0.2385, 0.6299]], "relaxed_in": "r²SCAN", "starting_structure": "a calculated one from the Open Quantum Materials Database"}, "values": {"band_gap_eV": 0.71, "gap_type": "direct", "valence_top_at": "Γ", "conduction_bottom_at": "Γ", "least_direct_gap_eV": 0.71, "band_gap_with_spin_orbit_eV": 0.62, "least_direct_gap_with_spin_orbit_eV": 0.62}, "ground_state": {"method": "r²SCAN", "program": "dft", "energy_above_hull_meV_per_atom": 10, "band_gap_eV": 0.32, "magnetic_order": "none"}, "notes_on_the_results": {"on_the_method": {"known_error": "In our tests on 27 semiconductors to which it gave under 1 eV, HSE06 missed the measured gap by 0.2 eV on average."}}, "run_times": {"this_property": ["HSE06 single point with band energies (8 atoms, 75 k-points, bands at 1 k-point): 2.2 min on 16 vCPUs (Intel Xeon).", "r²SCAN+SOC single point with band energies (8 atoms, 75 k-points, with a search for the band edges): 81 s on 16 vCPUs (Intel Xeon).", "HSE06+SOC single point (8 atoms, 75 k-points): 4.8 min on 16 vCPUs (Intel Xeon).", "HSE06+SOC single point with band energies (8 atoms, 75 k-points, bands at 3 k-points): 3.9 min on 32 vCPUs (Intel Xeon).", "Together these used 4.3 vCPU-hours."]}}